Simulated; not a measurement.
{"material": "amorphous SiO₂/largely crystalline HfO₂ with an oxide layer of Ta, at 3.6×10¹⁴ cations/cm²", "family": "thinner and thicker dipole layers between amorphous silica and largely crystalline hafnia", "design": {"dopant": "Ta", "codopant": null, "share": 50, "cations": 4}, "added_cations_1e14_per_cm2": {"Ta": 3.63}, "method": "Learned potentials made this structure. NEP89 quenched the two films, and PET-MAD relaxed them, and then, with every mass set to 25 u, melted the middle of the stack at 5000 K, held it at 3200 K for 4.5 ps, cooled it to 1400 K in 9 ps and then to 100 K, and relaxed it. r²SCAN at 500 eV (PAW, Γ point, dipole correction) then relaxed it for up to 12 steps, towards 0.12 eV/Å. Atoms tagged 0 stayed where the potentials put them, and those tagged 2 moved as one body. The undoped stacks' and crystalline oxides' values were calculated beforehand in the DFT code, with the same PAW files. A threshold shift is the vacuum step of a blank, which is the same stack with a layer of HfO₂, less this stack's. The blank's layer has as many cations as this one. What HSE06 adds to the blank is taken from a blank with eight. No cell was tested for whether bonds still join the silica to the hafnia.", "check_against_measurements": "At this dose the method failed its check. With La, Al and Y, mean shifts from the blank were 0.165 V off, where predicting no shift gives 0.166, though the three came out in the measured order. From the stack with no layer, which wasn't the check's zero, they were 0.05 V off. The measured values were interpolated or scaled from other doses, and the other elements and quantities are unchecked at this one. Measured with Ta alone, in other stacks: about +0.1 V from a cap of unknown dose (Sato et al., VLSI Symposium 2008).", "limits": "There is no silicon channel, gate metal or fixed charge, and the layer was put at the interface by hand. The potentials have no explicit long-range electrostatics. PET-MAD's energies favour large dipoles more than r²SCAN's do, so it probably exaggerates differences between layers. The slab's free faces can set its gap. The melt's height is fixed by an assumed volume for each oxide, which the added thickness mostly repeats.", "note": "This is one small glass. Its step scatters from glass to glass by 0.6 to 1.2 V, depending on the layer, so only the mean of many is a prediction. A state's shares are as the DFT code divides it among the atoms, and another division would give other shares.", "zero_of_the_shifts": "The blank only adds HfO₂ to HfO₂, which should shift nothing, yet its vacuum step lies 0.21 ± 0.05 V from that of the stack with no layer, for an unknown cause. So the zero of these shifts is unsure by about that much, and those from the blank were mostly more negative than the measured ones.", "threshold_shift_of_all_cells_V": {"mean": -0.264, "standard_error": 0.068, "cells": 128, "mean_from_the_stack_with_no_layer": -0.051}, "r2SCAN": {"vacuum_step_hafnia_less_silica_eV": -1.377, "slab_gap_eV": 3.644, "highest_filled_state_shares": {"Si": 0.04, "O": 0.96, "Hf": 0.0, "Ta": 0.0}, "lowest_empty_state_shares": {"Si": 0.04, "O": 0.36, "Hf": 0.05, "Ta": 0.55}, "threshold_shift_V": -0.443, "largest_force_left_eV_per_angstrom": 0.115, "dopants": {"Ta": {"effective_coordination_number": 5.11, "oxygen_bond_angstrom": 1.947, "share_of_its_oxygens_on_Si": 0.57, "share_of_its_oxygens_on_Hf": 0.52}}, "Si_O_Si_bridges": 39, "oxygens_on_one_Si": 17, "O_O_bonds": 0}, "structure_from_the_learned_potentials": {"cell_angstrom": [10.5, 10.5, 28.0], "elements": "Si Si Si O O O O O Si O O O O O O O O O Si O Si O O O Si O O O O O Si O Si O O Si Si O Si Si Si O O O Si O O O Si O O Si O Si Si O O O O O O O O Si O O O Si Si O Si Si Hf O O Hf Hf O Hf O O O O O O Hf O Hf O Hf Hf O O Hf Hf O O O O Hf O O Hf O O O O Hf Hf Hf O Hf O O O O O Hf O O O O O Hf O Hf Hf O Hf O O O Hf O Hf O O O O O Hf O O O Ta O O O O O O O O Ta O Ta Ta O", "tags": "10100011001001011011010010101011010110001111011001101101000110010101100012212221222112122222121212221112112111221111212111212122111122222121112111111111111111", "positions_angstrom": [[3.474, 7.154, 13.598], [5.356, 6.507, 5.855], [5.814, 1.134, 8.874], [4.18, 5.397, 5.694], [1.628, 4.806, 5.622], [1.114, 8.47, 7.789], [5.381, 0.539, 10.35], [3.122, 0.958, 14.657], [8.049, 5.33, 6.067], [6.78, 2.412, 8.52], [7.105, 0.974, 12.708], [6.089, 2.103, 6.003], [2.906, 4.525, 7.918], [1.134, 1.429, 10.472], [0.042, 10.028, 5.99], [7.547, 3.394, 11.435], [5.762, 9.179, 17.571], [6.75, 5.894, 5.262], [2.179, 5.344, 9.096], [3.362, 7.794, 15.07], [1.043, 8.726, 6.197], [5.484, 8.203, 9.75], [2.514, 9.02, 5.638], [9.442, 9.755, 8.323], [0.512, 2.378, 9.274], [4.476, 9.098, 7.541], [2.975, 7.958, 12.241], [7.927, 3.803, 6.575], [1.015, 10.163, 12.69], [8.487, 1.21, 6.772], [8.914, 3.772, 10.646], [9.394, 0.43, 11.455], [0.017, 8.71, 8.947], [10.0, 3.963, 11.85], [3.513, 2.834, 5.981], [0.494, 0.139, 11.214], [8.074, 10.31, 12.15], [0.571, 7.324, 5.536], [4.574, 1.642, 6.354], [4.758, 7.742, 8.375], [4.661, 0.89, 15.161], [9.446, 2.617, 9.643], [6.721, 10.277, 8.575], [10.472, 10.416, 15.056], [0.358, 5.767, 5.975], [1.238, 3.872, 9.401], [0.711, 9.35, 10.247], [5.62, 6.753, 7.438], [9.351, 6.058, 8.501], [1.84, 6.05, 10.541], [8.839, 5.067, 9.665], [4.083, 9.208, 5.96], [2.166, 6.074, 13.362], [10.044, 3.564, 13.425], [9.804, 0.37, 7.194], [9.755, 7.364, 9.332], [4.896, 7.964, 5.236], [0.142, 5.61, 7.596], [4.504, 1.344, 7.959], [7.303, 9.34, 11.13], [0.045, 4.778, 14.288], [0.369, 1.413, 7.899], [4.37, 0.25, 5.536], [4.918, 4.752, 13.78], [9.456, 5.36, 5.24], [0.299, 7.582, 12.31], [3.315, 7.041, 8.541], [1.719, 6.902, 11.954], [6.214, 9.615, 9.993], [8.207, 6.273, 7.387], [3.06, 4.377, 6.295], [7.349, 2.369, 6.984], [6.536, 5.491, 16.477], [9.999, 5.189, 22.708], [6.502, 7.996, 22.763], [9.948, 7.421, 16.967], [1.252, 9.147, 22.332], [10.001, 10.439, 22.709], [8.249, 3.897, 22.337], [0.633, 2.345, 13.709], [1.251, 7.677, 20.942], [1.249, 5.153, 20.75], [2.999, 5.19, 22.704], [7.807, 3.719, 17.14], [8.244, 6.298, 17.197], [3.001, 1.314, 21.234], [2.761, 5.632, 16.899], [8.252, 9.146, 22.337], [6.497, 2.747, 22.764], [6.5, 1.31, 21.239], [1.25, 3.897, 22.332], [8.248, 2.426, 20.95], [3.32, 9.085, 18.484], [3.001, 6.563, 21.234], [8.584, 4.873, 18.661], [4.759, 10.403, 20.751], [6.551, 5.238, 18.945], [3.001, 8.0, 22.759], [4.756, 5.154, 20.752], [4.751, 3.897, 22.334], [10.29, 2.003, 16.464], [5.202, 3.876, 17.086], [1.36, 9.736, 18.714], [8.251, 7.676, 20.948], [7.558, 0.624, 16.553], [0.332, 5.553, 16.737], [8.25, 5.15, 20.754], [1.766, 4.851, 15.298], [1.323, 5.485, 18.539], [3.382, 7.548, 17.097], [4.753, 7.678, 20.946], [9.998, 1.311, 21.236], [6.45, 7.351, 15.479], [10.361, 1.018, 18.94], [5.046, 6.493, 17.432], [3.097, 6.425, 19.19], [8.25, 10.401, 20.754], [4.63, 0.113, 18.616], [6.5, 5.187, 22.711], [2.62, 3.822, 18.75], [6.371, 4.612, 14.572], [3.62, 4.394, 14.617], [1.249, 10.402, 20.75], [9.472, 0.232, 16.961], [10.004, 7.999, 22.76], [4.447, 4.91, 18.646], [4.754, 9.147, 22.334], [1.248, 2.426, 20.943], [1.221, 2.371, 18.157], [6.207, 1.453, 18.941], [9.983, 9.15, 18.162], [9.982, 6.41, 19.098], [6.502, 6.561, 21.238], [4.751, 2.428, 20.944], [10.0, 6.562, 21.235], [6.501, 10.437, 22.713], [3.002, 10.44, 22.702], [5.208, 3.663, 12.601], [2.998, 2.749, 22.758], [4.625, 1.069, 16.802], [6.448, 2.269, 17.093], [2.846, 1.089, 19.121], [10.001, 2.749, 22.761], [8.598, 8.877, 16.141], [6.694, 9.085, 15.979], [5.777, 2.05, 14.814], [1.544, 0.337, 17.03], [8.573, 9.284, 13.336], [0.25, 7.752, 15.083], [10.413, 3.821, 18.718], [5.437, 9.992, 14.822], [8.564, 3.058, 13.902], [4.814, 6.314, 13.291], [10.387, 8.906, 13.703], [1.406, 7.751, 17.735], [1.295, 1.395, 15.209], [6.848, 2.806, 13.158], [1.929, 2.99, 16.177]]}, "structure_after_r2SCAN": {"cell_angstrom": [10.5, 10.5, 28.0], "elements": "Si Si Si O O O O O Si O O O O O O O O O Si O Si O O O Si O O O O O Si O Si O O Si Si O Si Si Si O O O Si O O O Si O O Si O Si Si O O O O O O O O Si O O O Si Si O Si Si Hf O O Hf Hf O Hf O O O O O O Hf O Hf O Hf Hf O O Hf Hf O O O O Hf O O Hf O O O O Hf Hf Hf O Hf O O O O O Hf O O O O O Hf O Hf Hf O Hf O O O Hf O Hf O O O O O Hf O O O Ta O O O O O O O O Ta O Ta Ta O", "tags": "10100011001001011011010010101011010110001111011001101101000110010101100012212221222112122222121212221112112111221111212111212122111122222121112111111111111111", "positions_angstrom": [[3.721, 7.116, 13.28], [5.356, 6.507, 5.855], [5.824, 1.118, 8.864], [4.18, 5.397, 5.694], [1.628, 4.806, 5.622], [1.114, 8.47, 7.789], [5.421, 0.506, 10.338], [3.566, 0.931, 14.408], [8.049, 5.33, 6.067], [6.78, 2.412, 8.52], [7.231, 0.983, 12.497], [6.089, 2.103, 6.003], [2.906, 4.525, 7.918], [1.231, 1.37, 10.447], [0.042, 10.028, 5.99], [7.713, 3.467, 11.335], [6.469, 9.157, 17.185], [6.75, 5.894, 5.262], [2.159, 5.319, 9.086], [3.819, 7.743, 14.756], [1.043, 8.726, 6.197], [5.513, 8.198, 9.736], [2.514, 9.02, 5.638], [9.442, 9.755, 8.323], [0.582, 2.328, 9.272], [4.476, 9.098, 7.541], [3.064, 7.959, 12.023], [7.927, 3.803, 6.575], [1.143, 10.095, 12.658], [8.487, 1.21, 6.772], [9.096, 3.774, 10.599], [9.52, 0.322, 11.42], [0.017, 8.71, 8.947], [10.215, 3.963, 11.758], [3.513, 2.834, 5.981], [0.617, 0.066, 11.193], [8.176, 10.253, 12.091], [0.571, 7.324, 5.536], [4.574, 1.642, 6.354], [4.758, 7.742, 8.375], [5.085, 0.832, 14.956], [9.519, 2.558, 9.641], [6.737, 10.269, 8.538], [10.882, 10.471, 14.935], [0.358, 5.767, 5.975], [1.274, 3.831, 9.393], [0.802, 9.286, 10.217], [5.62, 6.753, 7.438], [9.351, 6.058, 8.501], [1.746, 6.077, 10.471], [8.922, 5.044, 9.638], [4.083, 9.208, 5.96], [2.37, 6.056, 13.169], [10.304, 3.523, 13.318], [9.804, 0.37, 7.194], [9.727, 7.377, 9.322], [4.896, 7.964, 5.236], [0.142, 5.61, 7.596], [4.504, 1.344, 7.959], [7.397, 9.294, 11.066], [0.281, 4.745, 14.188], [0.369, 1.413, 7.899], [4.37, 0.25, 5.536], [5.223, 4.792, 13.481], [9.456, 5.36, 5.24], [0.347, 7.6, 12.328], [3.315, 7.041, 8.541], [1.751, 6.948, 11.868], [6.268, 9.596, 9.967], [8.207, 6.273, 7.387], [3.06, 4.377, 6.295], [7.349, 2.369, 6.984], [7.086, 5.483, 16.156], [10.629, 5.105, 22.415], [7.132, 7.912, 22.47], [10.494, 7.4, 16.789], [1.882, 9.063, 22.039], [10.631, 10.355, 22.416], [8.879, 3.812, 22.044], [0.983, 2.369, 13.539], [1.881, 7.593, 20.649], [1.879, 5.068, 20.457], [3.629, 5.105, 22.41], [8.358, 3.658, 16.843], [8.789, 6.272, 16.904], [3.631, 1.229, 20.94], [3.212, 5.596, 16.607], [8.882, 9.062, 22.044], [7.127, 2.662, 22.471], [7.13, 1.226, 20.946], [1.88, 3.813, 22.038], [8.878, 2.341, 20.657], [3.938, 9.013, 18.116], [3.631, 6.479, 20.94], [9.18, 4.815, 18.33], [5.389, 10.318, 20.458], [7.149, 5.215, 18.644], [3.631, 7.915, 22.466], [5.386, 5.069, 20.459], [5.381, 3.812, 22.041], [10.814, 1.996, 16.323], [5.781, 3.845, 16.803], [1.975, 9.685, 18.423], [8.881, 7.592, 20.654], [8.112, 0.581, 16.183], [0.8, 5.497, 16.557], [8.88, 5.066, 20.46], [2.098, 4.838, 15.054], [1.911, 5.422, 18.294], [3.894, 7.462, 16.758], [5.383, 7.593, 20.652], [10.628, 1.226, 20.943], [7.034, 7.317, 15.118], [10.96, 0.974, 18.724], [5.588, 6.439, 17.081], [3.711, 6.368, 18.892], [8.88, 10.316, 20.461], [5.283, -0.023, 18.325], [7.13, 5.103, 22.418], [3.246, 3.766, 18.466], [6.71, 4.66, 14.231], [3.976, 4.51, 14.397], [1.879, 10.318, 20.456], [9.98, 0.253, 16.808], [10.634, 7.914, 22.467], [5.059, 4.87, 18.363], [5.384, 9.063, 22.041], [1.878, 2.342, 20.649], [1.842, 2.318, 17.94], [6.83, 1.372, 18.622], [10.539, 9.135, 17.92], [10.556, 6.367, 18.83], [7.132, 6.476, 20.944], [5.381, 2.343, 20.651], [10.63, 6.478, 20.942], [7.131, 10.353, 22.419], [3.632, 10.355, 22.409], [5.414, 3.575, 12.43], [3.628, 2.665, 22.464], [5.104, 0.989, 16.588], [6.983, 2.218, 16.781], [3.471, 0.983, 18.844], [10.631, 2.664, 22.468], [9.249, 8.796, 15.741], [7.29, 9.075, 15.524], [6.162, 2.041, 14.68], [2.093, 0.326, 16.77], [8.596, 9.355, 13.405], [0.886, 7.757, 14.94], [11.018, 3.764, 18.486], [5.861, 9.96, 14.553], [8.846, 2.94, 13.755], [5.045, 6.293, 12.846], [10.518, 8.901, 13.789], [1.967, 7.712, 17.51], [1.759, 1.402, 14.982], [7.091, 2.8, 12.998], [2.415, 2.978, 15.926]]}, "run_times": ["melt and quench of 2 cells with the learned potential PET-MAD, 64 runs (158 atoms): 1,997 to 5,531 s each on 4 vCPUs (AMD EPYC, Intel Xeon).", "r²SCAN relaxation, 128 runs (158 atoms): 118 to 1,079 s each on 16 vCPUs (AMD EPYC, Intel Xeon).", "HSE06 single point, 4 runs (158 atoms): 459 to 984 s each on 16 vCPUs (AMD EPYC, Intel Xeon)."]}